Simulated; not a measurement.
{"formula": "CoNiIr", "space_group": "Cmcm", "property": "relaxed structure and formation energy", "method": {"name": "r²SCAN", "program": "dft", "known_error": "On magnetic metals in our tests, it missed measured formation enthalpies by 0.08 eV per atom and volumes by 2% on average. Its competing phases and elements may have used any of our builds. Put on one zero, their energies agreed within 0.13 meV per atom in nine of ten, but about one magnetic run in fifty ended in another state."}, "notes": ["A learned potential took the relaxation's first steps, and DFT finished it. No distortion of lower symmetry was looked for, except any that an order of spins or orbitals brings, so the crystal may be unstable against one.", "The values with spin–orbit coupling rest on a further run, with no atom moved and the spins started along c. All the others leave it out.", "The hull is built from a list of measured and predicted phases of these elements, in the same method. Most of those were relaxed by a learned potential and then loosely by DFT, which in a few left the potential's cell as it was.", "In our tests the cohesive energies of 22 transition metals missed by 0.4 eV per atom on average, and a compound carries its elements' errors in proportion.", "The states at the Fermi level are averaged over about 0.1 eV.", "The formation energy is relative to ferromagnetic fcc Co (lower in r²SCAN than its usual form), ferromagnetic fcc Ni and fcc Ir.", "Our list of phases has no other structure of this formula, so none was compared.", "r²SCAN puts the magnetic metals Cr, Fe and Co too low in energy beside many of their compounds, so one that has been made can seem unstable, most of all where that element is among its competing phases. In our tests, the formation energies of CoSb, Co₂P, Zr₂Co, HfCo₂, FeGe, FeSi and Cr₃Si lay about 0.1 to 0.2 eV per atom above measured ones, but those of Pt's alloys with Cr or Fe (CrPt₃, FePt, FePt₃ and Fe₃Pt) lay about as far below.", "r²SCAN can give a metal moments that are too large, or that the real one lacks, and can choose the wrong order."], "structure": {"cell": {"a": 3.607, "b": 10.978, "c": 3.66}, "sites": [["Co", "4c", 0, 0.0855, 0.25], ["Ni", "4c", 0, 0.7501, 0.25], ["Ir", "4c", 0, 0.4139, 0.25]], "relaxed_in": "r²SCAN", "before_relaxation": {"source": "a calculated one from the Alexandria database", "space_group": "Cmcm", "cell": {"a": 3.628, "b": 11.005, "c": 3.668}, "sites": [["Co", "4c", 0, 0.0818, 0.25], ["Ni", "4c", 0, 0.7504, 0.25], ["Ir", "4c", 0, 0.4147, 0.25]]}}, "values": {"formation_energy_eV_per_atom": 0.05, "energy_above_hull_meV_per_atom": 69, "cohesive_energy_eV_per_atom": 5.45, "band_gap_eV": 0.0, "states_at_fermi_level_per_eV_per_atom": 1.02, "unenhanced_sommerfeld_coefficient_mJ_per_K2_per_mol_of_atoms": 2.41, "density_g_per_cm3": 14.2, "volume_Å3_per_atom": 12.08, "magnetic_order": "ferromagnetic", "kind_of_order_is_decided_in_this_method": true, "net_moment_μB_per_formula_unit": 3.43, "formation_energy_with_spin_orbit_eV_per_atom": 0.045, "band_gap_with_spin_orbit_eV": 0.0, "states_at_fermi_level_with_spin_orbit_per_eV_per_atom": 1.02, "dimensions_of_bonding": 3, "is_polar": false, "nearest_neighbours_Å": {"Co–Ni": 2.55, "Ni–Ir": 2.55}, "neighbours": {"Co": "4 Ni (2 at 2.55 and 2 at 2.57 Å), 6 Ir (4 at 2.57 and 2 at 2.61 Å) and 2 Co at 2.62 Å [cuboctahedron]", "Ni": "4 Ir (2 at 2.55 and 2 at 2.57 Å), 4 Co (2 at 2.55 and 2 at 2.57 Å) and 4 Ni at 2.57 Å [cuboctahedron]", "Ir": "4 Ni (2 at 2.55 and 2 at 2.57 Å), 6 Co (4 at 2.57 and 2 at 2.61 Å) and 2 Ir at 2.63 Å [cuboctahedron]"}, "lowest_mixture_of_other_formulas": [{"formula": "Co3Ni", "space_group": "P6_3/mmc", "share_of_atoms": 0.444, "formation_energy_eV_per_atom": -0.021, "structure_is_from": "the Materials Project"}, {"formula": "NiIr", "space_group": "I4_1/amd", "share_of_atoms": 0.444, "formation_energy_eV_per_atom": -0.021, "structure_is_from": "Alexandria"}, {"formula": "Ir", "share_of_atoms": 0.111}], "energy_above_that_mixture_meV_per_atom": 69}, "run_times": {"relaxation_and_ground_state": ["The learned potential PET-OMat, first guess at the structure, which DFT may not use (6 atoms): 9 s on 4 vCPUs (AMD EPYC).", "r²SCAN single point, 10 runs (6 atoms): from 10 s (160 k-points, spin-polarised) to 46 s (648 k-points, spin-polarised, light settings) on 4 vCPUs (Intel Xeon), summing to 4.2 min.", "r²SCAN single point, 15 runs (12 atoms, spin-polarised): from 6 s (336 k-points, light settings) to 38 s (378 k-points, light settings) on 16 vCPUs, summing to 4.9 min.", "r²SCAN relaxation, 4 runs (spin-polarised): from 9 s (6 atoms, 1,200 k-points, 6 steps) to 39 s (6 atoms, 540 k-points, 6 steps) on 16 vCPUs, summing to 89 s.", "r²SCAN single point with band energies (6 atoms, 1,200 k-points, bands at 485 k-points, spin-polarised): 17 s on 16 vCPUs (Intel Xeon).", "r²SCAN single point with density of states (6 atoms, 288 k-points, 2,304-point k-mesh for the density of states, spin-polarised): 19 s on 16 vCPUs (Intel Xeon).", "r²SCAN+SOC single point with density of states (6 atoms, 288 k-points, 2,304-point k-mesh for the density of states): 46 s on 16 vCPUs (Intel Xeon).", "Together these used 2.3 vCPU-hours."]}}